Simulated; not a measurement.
{"formula": "LaSnSe", "space_group": "I4/mmm", "property": "relaxed structure and formation energy", "method": {"name": "r²SCAN+rVV10", "program": "dft"}, "notes": ["A learned potential took the relaxation's first steps, and DFT finished it. No distortion of lower symmetry was looked for, except any that an order of spins or orbitals brings, so the crystal may be unstable against one.", "The values with spin–orbit coupling rest on a further run, with no atom moved. All the others leave it out.", "The hull is built from a list of measured and predicted phases of these elements, in the same method. Most of those were relaxed by a learned potential and then loosely by DFT, which in a few left the potential's cell as it was.", "The states at the Fermi level are averaged over about 0.1 eV.", "The formation energy is relative to double hcp La, grey Sn and trigonal Se.", "Our list of phases has no other structure of this formula, so none was compared."], "values": {"formation_energy_eV_per_atom": -1.556, "energy_above_hull_meV_per_atom": 25, "cohesive_energy_eV_per_atom": 5.02, "band_gap_eV": 0.0, "states_at_fermi_level_per_eV_per_atom": 0.47, "unenhanced_sommerfeld_coefficient_mJ_per_K2_per_mol_of_atoms": 1.12, "density_g_per_cm3": 6.6, "volume_Å3_per_atom": 28.23, "magnetic_order": "none", "formation_energy_with_spin_orbit_eV_per_atom": -1.559, "band_gap_with_spin_orbit_eV": 0.0, "states_at_fermi_level_with_spin_orbit_per_eV_per_atom": 0.47, "dimensions_of_bonding": 3, "is_polar": false, "nearest_neighbours_Å": {"Sn–Sn": 2.97, "La–Se": 3.05}, "neighbours": {"La": "5 Se (4 at 3.05 and 1 at 3.08 Å) and 4 Sn at 3.59 Å", "Sn": "4 Sn at 2.97 Å and 4 La at 3.59 Å", "Se": "5 La (4 at 3.05 and 1 at 3.08 Å) [SeLa₅ square pyramid]"}, "lowest_mixture_of_other_formulas": [{"formula": "La2Se3", "space_group": "Pnma", "share_of_atoms": 0.556, "formation_energy_eV_per_atom": -2.356, "structure_is_by_analogy": true}, {"formula": "LaSn3", "space_group": "Pm-3m", "share_of_atoms": 0.444, "formation_energy_eV_per_atom": -0.612, "structure_is_from": "the Materials Project"}], "energy_above_that_mixture_meV_per_atom": 25}, "structure": {"cell": {"a": 4.203, "c": 19.17}, "sites": [["La", "4e", 0, 0, 0.1521], ["Sn", "4c", 0, 0.5, 0], ["Se", "4e", 0, 0, 0.3129]], "relaxed_in": "r²SCAN+rVV10", "before_relaxation": {"source": "a calculated one from the Alexandria database", "space_group": "I4/mmm", "cell": {"a": 4.234, "c": 19.196}, "sites": [["La", "4e", 0, 0, 0.1532], ["Sn", "4c", 0, 0.5, 0], ["Se", "4e", 0, 0, 0.3139]]}}, "notes_on_the_results": {"notes": ["Through its 5 Se, La shares edges with 8 La, and corners with 4 La (La–Se–La 155°). That count leaves out Sn.", "No lower state came from starting with parallel or opposed spins."], "on_the_method": {"known_error": "On compounds with a large volume per atom in our tests, it missed measured formation enthalpies by 0.06 eV per atom and volumes by 1.7% on average. Its competing phases and elements may have used any of our builds. Put on one zero, their energies agreed within 0.13 meV per atom in nine of ten, but about one magnetic run in fifty ended in another state."}}, "run_times": {"relaxation_and_ground_state": ["The learned potential PET-MAD, first guess at the structure, which DFT may not use (6 atoms): 13 s on 4 vCPUs (AMD EPYC).", "r²SCAN+rVV10 single point, 9 runs: from 6 s (6 atoms, 64 k-points, spin-polarised) to 36 s (12 atoms, 100 k-points, spin-polarised, light settings) on 4 vCPUs, summing to 2.8 min.", "r²SCAN+rVV10 single point, 2 runs (12 atoms, 100 k-points, spin-polarised, light settings): 8 to 13 s each on 16 vCPUs (AMD EPYC).", "r²SCAN+rVV10 relaxation (6 atoms, 243 k-points, 5 steps): 28 s on 4 vCPUs (Intel Xeon).", "r²SCAN+rVV10 relaxation (6 atoms, 576 k-points, 4 steps): 8 s on 16 vCPUs (AMD EPYC).", "r²SCAN+rVV10 single point with band energies (6 atoms, 256 k-points, bands at 157 k-points): 7 s on 16 vCPUs (AMD EPYC).", "r²SCAN+rVV10 single point with density of states (6 atoms, 147 k-points, 1,176-point k-mesh for the density of states): 27 s on 4 vCPUs (Intel Xeon).", "r²SCAN+rVV10+SOC single point with density of states (6 atoms, 147 k-points, 1,176-point k-mesh for the density of states): 14 s on 16 vCPUs (AMD EPYC).", "Together these used 29 vCPU-minutes."]}}